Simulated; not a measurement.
{"formula": "Hf2ZrO", "space_group": "Pnna", "property": "Bader charges", "method": {"name": "r²SCAN, with Bader's analysis of the density", "program": "our DFT code", "known_error": "In our tests on over 100 crystals, our DFT code's and VASP's mean charges of an element differed by 0.01 e in the median, and by about 0.3 e at most, in perchlorates, where our DFT code's match a calculation with all the electrons."}, "notes": ["A Bader charge is not an oxidation state: in a salt it's usually smaller, and in an alloy it also counts how the atoms share the space.", "Our own script averages the atoms' charges, and gives any maximum of the density on a bond between two like atoms of a non-metal or metalloid to those atoms.", "Electrons between the atoms, as in an electride, count as an atom's unless the density has a maximum there.", "The values leave out spin–orbit coupling."], "caution": "The crystal's structure or ground state is in some doubt; see the notes after the results.", "values": {"mean_charges_e": {"Hf": 0.36, "Zr": 0.79, "O": -1.51}, "mean_basin_volumes_Å3": {"Hf": 20.7, "Zr": 18.1, "O": 10.3}}, "structure": {"cell": {"a": 5.562, "b": 5.134, "c": 9.788}, "sites": [["Hf", "8e", 0.0781, 0.2402, 0.0814], ["Zr", "4d", 0.5859, 0.25, 0.25], ["O", "4c", 0.25, 0, 0.5777]], "relaxed_in": "r²SCAN", "starting_structure": "a calculated one from the Alexandria database"}, "ground_state": {"method": "r²SCAN", "program": "our DFT code", "energy_above_hull_meV_per_atom": 15, "magnetic_order": "none"}, "notes_on_the_results": {"notes": ["The remaining notes are on the crystal's structure and ground state.", "Another structure of this formula, one from Alexandria in space group Cc, lies 8 meV per atom below the crystal."]}, "run_times": {"this_property": ["Our DFT code, r²SCAN single point with Bader charges (16 atoms, 320 k-points): 35 s on 16 vCPUs (AMD EPYC)."]}}